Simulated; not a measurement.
{"formula": "HfZr3O8", "space_group": "I-42m", "property": "relaxed structure and formation energy", "method": {"name": "r²SCAN", "program": "dft", "known_error": "On oxides and halides in our tests, it missed measured formation enthalpies by 0.07 eV per atom and volumes by 1% on average. Its competing phases and elements may have used one too. Put on one zero, their energies agreed within 0.13 meV per atom in nine of ten, but about one magnetic run in fifty ended in another state."}, "notes": ["A learned potential took the relaxation's first steps, and DFT finished it. No distortion of lower symmetry was looked for, except any that an order of spins or orbitals brings, so the crystal may be unstable against one.", "The values with spin–orbit coupling rest on a further run, with no atom moved. All the others leave it out.", "The hull is built from a list of measured and predicted phases of these elements, in the same method. Most of those were relaxed by a learned potential and then loosely by DFT, which in a few left the potential's cell as it was.", "In our tests the cohesive energies of 22 transition metals missed by 0.4 eV per atom on average, and a compound carries its elements' errors in proportion.", "A label such as Zr1 counts that element's sites, in the structure's order.", "The formation energy is relative to hcp Hf, ω-Zr (lower in r²SCAN than its usual form) and O₂ molecules.", "Our list of phases has no other structure of this formula, so none was compared.", "The gap in r²SCAN is typically 20 to 30% too narrow, by our tests."], "structure": {"cell": {"a": 5.084, "c": 10.444}, "sites": [["Hf", "2a", 0, 0, 0], ["Zr", "2b", 0, 0, 0.5], ["Zr", "4d", 0, 0.5, 0.25], ["O", "8i", 0.2487, 0.2487, 0.098], ["O", "8i", 0.2501, 0.2501, 0.8487]], "relaxed_in": "r²SCAN", "before_relaxation": {"source": "an ordered model of a disordered alloy, made by putting other elements into a structure from the Materials Project or the Crystallography Open Database and relaxing it with the learned potential PET-OMat", "space_group": "I-42m", "cell": {"a": 5.11, "c": 10.55}, "sites": [["Hf", "2a", 0, 0, 0], ["Zr", "2b", 0, 0, 0.5], ["Zr", "4d", 0, 0.5, 0.25], ["O", "8i", 0.2486, 0.2486, 0.0959], ["O", "8i", 0.2498, 0.2498, 0.8469]]}}, "values": {"formation_energy_eV_per_atom": -3.725, "energy_above_hull_meV_per_atom": 32, "cohesive_energy_eV_per_atom": 7.57, "band_gap_eV": 4.72, "gap_is_direct": false, "least_direct_gap_eV": 4.78, "density_g_per_cm3": 7.14, "volume_Å3_per_atom": 11.25, "magnetic_order": "none", "formation_energy_with_spin_orbit_eV_per_atom": -3.723, "band_gap_with_spin_orbit_eV": 4.72, "least_direct_gap_with_spin_orbit_eV": 4.78, "dimensions_of_bonding": 3, "is_polar": false, "nearest_neighbours_Å": {"Hf–O": 2.06, "Zr–O": 2.07}, "neighbours": {"Hf": "8 O (4 at 2.06 and 4 at 2.39 Å) [distorted HfO₈ cube]", "Zr1": "8 O (4 at 2.08 and 4 at 2.39 Å) [distorted ZrO₈ cube]", "Zr2": "8 O (4 at 2.07 and 4 at 2.40 Å) [distorted ZrO₈ cube]", "O1": "1 Hf at 2.06 Å and 3 Zr (1 at 2.08 and 2 at 2.40 Å)", "O2": "3 Zr (2 at 2.07 and 1 at 2.39 Å, the nearest two 120° apart) and 1 Hf at 2.39 Å"}, "shortest_distances_of_other_pairs_Å": {"Hf–Zr": 3.6, "Zr–Zr": 3.6}, "lowest_mixture_of_other_formulas": [{"formula": "ZrO2", "space_group": "P2_1/c", "share_of_atoms": 0.75, "formation_energy_eV_per_atom": -3.742, "structure_is_from": "the Materials Project"}, {"formula": "HfO2", "space_group": "P2_1/c", "share_of_atoms": 0.25, "formation_energy_eV_per_atom": -3.802, "structure_is_from": "the Materials Project"}], "energy_above_that_mixture_meV_per_atom": 32}, "notes_on_the_results": {"notes": ["Through its 8 O, Hf shares edges with 12 Zr. Through its 8 O, each Zr shares edges with 4 Hf and 8 Zr.", "No moments survive from a start with parallel spins.", "The band gap is indirect, from a point near k = (0.47, 0, 0) to Γ. The least direct gap lies at Γ. Here k is in the reciprocal axes of the conventional cell."]}, "run_times": {"relaxation_and_ground_state": ["The learned potential PET-MAD, first guess at the structure, which DFT may not use (12 atoms): 10 s on 4 vCPUs (Intel Xeon).", "r²SCAN single point, 3 runs (12 atoms): from 8 s (288 k-points) to 10 s (75 k-points, spin-polarised) on 4 vCPUs (AMD EPYC), summing to 26 s.", "r²SCAN relaxation (12 atoms, 75 k-points, 5 steps): 7 s on 4 vCPUs (AMD EPYC).", "r²SCAN single point with band energies, 2 runs (12 atoms, 75 k-points): 5 s (bands at 20 k-points) and 15 s (bands at 56 k-points) on 4 vCPUs (AMD EPYC).", "r²SCAN+SOC single point with band energies (12 atoms, 75 k-points, bands at 9 k-points): 22 s on 4 vCPUs (AMD EPYC).", "Together these used 5.7 vCPU-minutes."]}}